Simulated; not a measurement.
{"material": "amorphous Ga₂₂Sb₆Te₇₂", "family": "selector and phase-change alloys", "design": {"base": "Te", "second": "Sb", "second_percent": 6, "third": "Ga", "third_percent": 22, "fourth": null, "fourth_percent": 0}, "nominal_atomic_percent": {"Ga": 22.0, "Sb": 6.0, "Te": 72.0}, "method": "One cell of this glass, which learned potentials quenched from the melt and DFT then relaxed. One cell's values scatter about the glass's. The melts were cooled under a load, which was chosen to bring six trial glasses near their measured densities. So fast a quench leaves more disorder than a real glass has, and the composition may really crystallise or unmix. VASP then calculated the cells in r²SCAN+rVV10 at one k-point, without spin. A cell counts as relaxed if no force is over 0.15 eV/Å. A learned potential proposes how the ions follow a strain or a field, and directions in which it slides are pinned. That can leave one cell's modulus a fifth too high. The moduli are Voigt's averages, an upper bound. Neighbours are counted within 0.4 Å of the sum of their covalent radii but not across four-membered rings, and their means are over the atoms. The mean bond length averages each kind of bond's median. The formation energy is from the elements' crystals and molecules, whose runs had their own cutoff and k-meshes, with no correction. The electrons' responses are plain r²SCAN's. The spectrum is of independent electrons on a finer mesh, with the empty bands raised by HSE06's shift. Tauc's line is fitted where α is 100,000 to 400,000 per cm. The index is at 1550 nm, from that spectrum alone. The index leaves out the defects' absorption, below the Tauc gap or under 0.25 eV in r²SCAN. A nearly gapless cell's index can be a fifth from the others'.", "check_against_measurements": {"summary": "Against measurements on chalcogenide films and glasses, this method's mean error, and its root-mean-square error in a change, were: density 3% low and 4% (32 cases, and 1 with no value); Young's modulus 14% low and 20% (32 cases); index 7% high and 11% (18 cases); dielectric constant κ 4% high and 24% (8 cases, and 2 with no value); Tauc gap 22% low and 29% (27 cases). Over amorphous materials of all sorts, they were 1% high and 2% for 50 bond lengths, and 1% high and 13% for 53 coordination numbers. Between like materials the Tauc gap did no better than predicting no change. There were too few cases to judge dielectric constant κ. No formation energy or thermal conductivity was compared.", "properties": {"density": {"bar": "met", "least_change_taken_as_resolved": "10%"}, "Young's modulus": {"bar": "missed, with an error in a change of 20%, against a bar of 13% and 44% for predicting no change", "least_change_taken_as_resolved": "22%"}, "refractive index": {"bar": "missed, with an error in a change of 11%, against a bar of 3.5% and 22% for predicting no change", "least_change_taken_as_resolved": "13%"}, "mean bond length": {"bar": "missed, with an error in a change of 2.7% among films, against a bar of 2% and 22% for predicting no change", "least_change_taken_as_resolved": "4%"}, "mean coordination number": {"bar": "missed, with an error in a change of 13% (15% among films), against a bar of 10% and 69% for predicting no change", "least_change_taken_as_resolved": "17%"}}, "failed": {"Tauc gap, between like materials": "an error in a change of 29%, against a bar of 9% and 24% for predicting no change"}}, "atoms_in_the_cell": {"Ga": 22, "Sb": 6, "Te": 72}, "density_g_per_cm3": 5.435, "youngs_modulus_gpa": 17.293, "mean_coordination": 2.78, "mean_bond_length_angstrom": 2.722, "formation_energy_ev_per_atom": -0.134, "bulk_modulus_gpa": 16.058, "shear_modulus_gpa": 6.548, "failures": [], "structure_from_the_learned_potential": {"cubic_cell_side_angstrom": 15.024, "positions_angstrom": {"Ga": [[4.974, 9.16, 1.262], [9.137, 4.912, 7.706], [5.948, 14.607, 2.389], [9.916, 14.76, 0.539], [11.035, 10.496, 10.328], [7.349, 3.021, 0.101], [6.562, 14.412, 6.458], [4.151, 1.037, 9.786], [2.359, 8.796, 6.805], [14.919, 6.114, 1.648], [14.432, 4.156, 11.106], [4.803, 9.838, 12.289], [5.797, 6.704, 14.249], [1.821, 8.008, 14.143], [8.16, 14.28, 10.063], [12.715, 12.585, 2.338], [7.201, 6.45, 3.036], [9.987, 13.021, 7.545], [5.272, 6.3, 6.318], [13.332, 3.221, 14.558], [11.737, 11.348, 14.097], [12.47, 3.408, 8.466]], "Sb": [[0.615, 0.538, 9.043], [11.196, 7.399, 2.334], [7.5, 7.815, 9.124], [11.337, 6.321, 10.252], [5.445, 0.388, 13.065], [3.251, 2.392, 6.545]], "Te": [[9.245, 3.294, 5.562], [1.568, 6.83, 11.819], [2.857, 6.303, 7.278], [0.128, 0.374, 2.566], [1.193, 9.88, 10.404], [14.296, 12.658, 11.266], [3.123, 3.328, 9.202], [13.723, 0.714, 13.85], [12.878, 8.909, 4.014], [11.864, 0.068, 2.175], [2.769, 12.021, 9.592], [3.631, 6.913, 0.79], [1.687, 4.114, 12.405], [12.945, 14.484, 5.609], [0.078, 9.43, 7.933], [11.525, 12.717, 11.792], [14.13, 5.413, 8.822], [0.672, 3.144, 3.381], [3.488, 11.314, 1.699], [10.562, 11.041, 2.671], [9.484, 6.404, 4.317], [6.664, 1.402, 10.581], [3.963, 14.726, 7.414], [5.346, 5.49, 12.023], [6.614, 5.14, 8.374], [4.407, 10.275, 7.679], [8.03, 1.188, 1.882], [6.448, 8.667, 6.358], [1.929, 9.573, 4.303], [7.41, 12.577, 8.151], [1.417, 6.112, 3.839], [5.264, 13.06, 0.357], [6.569, 9.272, 14.144], [2.533, 10.421, 13.435], [6.972, 13.079, 4.265], [4.839, 7.853, 10.474], [12.766, 5.121, 2.931], [8.663, 9.865, 11.308], [0.449, 1.763, 6.484], [9.323, 3.216, 13.432], [11.216, 3.723, 1.041], [9.435, 12.074, 0.319], [4.922, 2.891, 14.253], [10.37, 7.209, 7.649], [4.081, 1.176, 3.213], [14.259, 6.936, 5.423], [6.862, 9.016, 2.987], [5.254, 12.152, 11.157], [10.247, 13.937, 5.126], [14.218, 12.248, 4.496], [7.803, 5.647, 0.577], [10.148, 3.618, 9.737], [11.98, 2.731, 5.995], [10.19, 0.63, 13.083], [13.975, 11.985, 0.143], [11.338, 8.774, 13.813], [2.31, 14.125, 3.792], [4.128, 11.323, 4.536], [13.996, 13.273, 8.545], [14.755, 8.401, 0.579], [11.416, 10.855, 7.828], [2.887, 0.179, 11.941], [12.768, 8.843, 11.456], [12.798, 5.109, 12.856], [8.082, 12.739, 12.199], [8.865, 6.948, 11.652], [13.463, 1.771, 10.348], [10.458, 14.996, 9.18], [7.194, 1.829, 7.015], [1.182, 0.382, 15.014], [5.514, 4.874, 4.155], [0.793, 3.889, 0.519]]}}, "structure_relaxed_by_dft": {"cubic_cell_side_angstrom": 15.181, "positions_angstrom": {"Ga": [[4.818, 9.166, 1.337], [9.323, 5.013, 7.748], [5.921, 14.672, 2.511], [9.928, 14.818, 0.59], [11.141, 10.699, 10.434], [7.382, 2.931, 0.141], [6.702, 14.605, 6.508], [4.285, 1.043, 9.918], [2.419, 8.879, 6.849], [15.045, 6.187, 1.61], [14.559, 4.215, 11.282], [4.95, 9.98, 12.517], [5.789, 6.692, 14.446], [1.862, 8.066, 14.245], [8.3, 14.485, 10.147], [12.799, 12.655, 2.354], [7.333, 6.25, 3.025], [10.16, 13.211, 7.618], [5.397, 6.312, 6.192], [13.387, 3.317, 14.783], [11.752, 11.403, 14.187], [12.639, 3.434, 8.659]], "Sb": [[0.723, 0.623, 9.124], [11.248, 7.44, 2.314], [7.596, 8.046, 9.216], [11.576, 6.486, 10.265], [5.502, 0.326, 13.206], [3.406, 2.505, 6.665]], "Te": [[9.473, 3.233, 5.696], [1.6, 6.913, 11.907], [3.044, 6.397, 7.29], [0.001, 0.546, 2.808], [1.347, 10.055, 10.509], [14.394, 12.602, 11.249], [3.296, 3.364, 9.348], [13.57, 0.713, 14.213], [12.902, 9.095, 3.894], [11.98, 0.009, 2.16], [2.97, 12.021, 9.49], [3.603, 6.875, 0.785], [1.647, 4.233, 12.609], [13.091, 14.761, 5.593], [0.16, 9.409, 8.079], [11.587, 12.881, 11.944], [14.276, 5.48, 8.972], [0.659, 3.364, 3.492], [3.416, 11.418, 1.62], [10.578, 11.236, 2.774], [9.582, 6.362, 4.326], [6.781, 1.413, 10.783], [4.135, 14.987, 7.493], [5.415, 5.558, 12.161], [6.77, 5.342, 8.324], [4.458, 10.438, 7.609], [8.036, 1.079, 1.924], [6.475, 8.738, 5.839], [1.894, 9.693, 4.358], [7.573, 12.789, 8.222], [1.368, 6.254, 3.847], [5.249, 13.187, 0.418], [6.6, 9.254, 14.488], [2.621, 10.508, 13.596], [7.026, 13.18, 4.356], [4.989, 7.943, 10.695], [12.919, 5.256, 2.963], [8.753, 10.072, 11.423], [0.573, 1.926, 6.582], [9.415, 3.139, 13.696], [11.276, 3.851, 1.102], [9.487, 12.139, 0.353], [4.964, 2.827, 14.43], [10.572, 7.313, 7.669], [4.031, 1.006, 3.445], [14.404, 7.24, 5.403], [6.867, 8.92, 3.058], [5.55, 12.253, 11.331], [10.366, 14.232, 5.207], [14.26, 12.396, 4.532], [7.837, 5.599, 0.531], [10.303, 3.78, 9.855], [12.268, 2.796, 6.156], [10.333, 0.579, 13.314], [13.977, 12.021, 0.143], [11.407, 8.798, 13.882], [2.136, 14.141, 3.889], [4.003, 11.524, 4.477], [14.31, 13.453, 8.65], [14.945, 8.461, 0.506], [11.622, 11.07, 7.935], [2.963, 0.105, 11.99], [12.893, 9.048, 11.573], [12.812, 5.087, 12.965], [8.212, 12.961, 12.32], [8.954, 7.188, 11.549], [13.715, 1.793, 10.497], [10.625, 15.168, 9.284], [7.358, 1.875, 7.069], [0.862, 0.192, 0.211], [5.517, 4.809, 4.085], [0.752, 3.913, 0.534]]}}, "run_times": ["melt and quench on a learned NEP in LAMMPS, and an anneal on PET-MAD-S 1.6, 6 runs (100 atoms): 930 to 1,132 s each on 4 vCPUs (AMD EPYC).", "r²SCAN+rVV10 relaxation in VASP, 6 runs (100 atoms): 748 to 1,669 s each on 16 vCPUs (AMD EPYC).", "r²SCAN response to a field in VASP, with no result, 3 runs: 169 to 18,190 s each on 16 vCPUs (AMD EPYC, Intel Xeon).", "r²SCAN+rVV10 elastic constants in VASP, 6 runs (100 atoms): 944 to 1,706 s each on 16 vCPUs (AMD EPYC).", "HSE06 levels in VASP, 4 runs (100 atoms): 179 to 306 s each on 16 vCPUs (AMD EPYC, Intel Xeon).", "r²SCAN optical spectrum in VASP, 4 runs (100 atoms): 540 to 1,161 s each on 16 vCPUs (AMD EPYC).", "r²SCAN response to a field in VASP (100 atoms): 2,999 s on 16 vCPUs (AMD EPYC).", "r²SCAN+rVV10 force constants in VASP (100 atoms): 864 s on 16 vCPUs (AMD EPYC)."]}